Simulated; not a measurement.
{"formula": "Ca3Si2O6(OH)2·2H2O", "space_group": "Cc", "property": "relaxed structure and formation energy", "method": {"name": "r²SCAN", "program": "dft", "known_error": "On oxides and halides in our tests, it missed measured formation enthalpies by 0.07 eV per atom and volumes by 1% on average. Its competing phases and elements may have used any of our builds. Put on one zero, their energies agreed within 0.13 meV per atom in nine of ten, but about one magnetic run in fifty ended in another state."}, "notes": ["A learned potential took the relaxation's first steps, and DFT finished it. No distortion of lower symmetry was looked for, except any that an order of spins or orbitals brings, so the crystal may be unstable against one.", "The hull is built from a list of measured and predicted phases of these elements, in the same method. Most of those were relaxed by a learned potential and then loosely by DFT, which in a few left the potential's cell as it was.", "The formation energy leaves out zero-point energy, which matters with so much hydrogen.", "A label such as Ca1 counts that element's sites, in the structure's order.", "Our list of phases has no other structure of this formula, so none was compared.", "The gap in r²SCAN is typically 20 to 30% too narrow, by our tests."], "values": {"formation_energy_eV_per_atom": -2.347, "energy_above_hull_meV_per_atom": 0, "cohesive_energy_eV_per_atom": 5.11, "band_gap_eV": 5.46, "gap_is_direct": false, "least_direct_gap_eV": 5.52, "density_g_per_cm3": 2.67, "volume_Å3_per_atom": 10.15, "magnetic_order": "none", "dimensions_of_bonding": 3, "is_polar": true, "nearest_neighbours_Å": {"H–O": 0.98, "Si–O": 1.61, "Ca–O": 2.31}, "neighbours": {"Ca1": "7 O (5 at 2.31 to 2.40 and 2 at 2.79 to 2.85 Å)", "Ca2": "7 O at 2.34 to 2.73 Å", "Ca3": "7 O at 2.34 to 2.54 Å", "H1, H2, H4 and H6": "1 O at 1.01 to 1.03 Å, facing 1 O at 1.51 to 1.60 Å (O–H···O 171 to 178°)", "H3 and H5": "1 O at 0.98 to 0.99 Å, facing 1 O at 1.77 to 1.84 Å (O–H···O 162 to 172°)", "Si1 and Si2": "4 O at 1.61 to 1.69 Å [SiO₄ tetrahedron, angles 103 to 116°]", "O1, O2 and O3": "1 Si at 1.62 to 1.63 Å and 3 Ca at 2.32 to 2.54 Å", "O4": "1 Si at 1.61 Å and 3 Ca (2 at 2.34 and 1 at 2.85 Å)", "O5": "1 H at 1.02 Å, 1 Si at 1.68 Å and 2 Ca at 2.41 and 2.69 Å", "O6 and O9": "2 H at 0.98 to 1.01 Å (102 to 104° apart) and 2 Ca at 2.47 to 2.79 Å (Ca–O–Ca 88 to 97°)", "O7 and O10": "1 H at 1.51 to 1.55 Å (bonded to another atom), 1 Si at 1.62 Å and 1 Ca at 2.31 to 2.34 Å", "O8": "1 H at 1.03 Å, 1 Si at 1.69 Å and 1 Ca at 2.48 Å"}, "shortest_distances_of_other_pairs_Å": {"Ca–Si": 3.05, "Ca–Ca": 3.56}, "lowest_mixture_of_other_formulas": [{"formula": "Ca2SiO3(OH)2", "space_group": "Pbca", "share_of_atoms": 0.476, "formation_energy_eV_per_atom": -2.654, "structure_is_from": "the Materials Project"}, {"formula": "Ca2Si2O5(OH)2·H2O", "space_group": "Fdd2", "share_of_atoms": 0.381, "formation_energy_eV_per_atom": -2.442, "structure_is_from": "the Materials Project"}, {"formula": "H2O", "space_group": "Cmc2_1", "share_of_atoms": 0.143, "formation_energy_eV_per_atom": -1.045, "structure_is_from": "the Materials Project"}], "energy_above_that_mixture_meV_per_atom": -3}, "measured": ["Measured at an unlisted temperature: a = 16.278 Å, b = 5.632 Å, c = 11.662 Å and β = 126.49° (Malik and Jeffery, Acta Crystallographica B, 1976; COD 9007611). The relaxed volume is 0.8% smaller. In the measured cell, the relaxed fractional coordinates put every atom but H within 0.03 Å of its measured place, and every H within 0.52 Å. A measured place of H is often rough, above all where it was found with X-rays, which hardly see H and put it too near the atom that it is bonded to.", "Measured: density 2.647 g/cm³ (afwillite, powder).", "Measured: density 2.63 g/cm³ (afwillite).", "Measured: density 2.64 g/cm³ (afwillite, single crystal, 298 K).", "Measured on Ca3Si2O7(H2O)3 (phase not stated): formation enthalpy -4782.3 kJ/mol, or -2.3602 eV/atom (298 K).", "Measured on Ca3Si2O7(H2O)3 (phase not stated): formation enthalpy -4782.3 kJ/mol (298 K).", "Measured: volume 10.23 Å³/atom (diffraction)."], "structure": {"cell": {"a": 16.212, "b": 5.627, "c": 11.612, "beta": 126.37}, "sites": [["Ca", "4a", 0, 0.2004, 0], ["Ca", "4a", 0.1187, 0.2195, 0.8212], ["Ca", "4a", 0.1836, 0.2878, 0.5786], ["H", "4a", 0.2979, 0.3002, 0.1577], ["H", "4a", 0.3233, 0.1554, 0.5223], ["H", "4a", 0.3267, 0.3665, 0.054], ["H", "4a", 0.3496, 0.0225, 0.7887], ["H", "4a", 0.4063, 0.262, 0.9522], ["H", "4a", 0.4375, 0.112, 0.0852], ["Si", "4a", 0.2222, 0.2314, 0.2888], ["Si", "4a", 0.4738, 0.1974, 0.7893], ["O", "4a", 0.0345, 0.0597, 0.3691], ["O", "4a", 0.0439, 0.4772, 0.8938], ["O", "4a", 0.1499, 0.0151, 0.1834], ["O", "4a", 0.1623, 0.4801, 0.2268], ["O", "4a", 0.2459, 0.1555, 0.4454], ["O", "4a", 0.2678, 0.3591, 0.0575], ["O", "4a", 0.3308, 0.2315, 0.3107], ["O", "4a", 0.3644, 0.1945, 0.7764], ["O", "4a", 0.4368, 0.2813, 0.0546], ["O", "4a", 0.4414, 0.159, 0.6293]], "relaxed_in": "r²SCAN", "before_relaxation": {"source": "a calculated one from the Materials Project", "space_group": "Cc", "cell": {"a": 16.369, "b": 5.687, "c": 11.686, "beta": 126.08}, "sites": [["Ca", "4a", 0, 0.1947, 0], ["Ca", "4a", 0.1241, 0.218, 0.8275], ["Ca", "4a", 0.1858, 0.2885, 0.5804], ["H", "4a", 0.3006, 0.3012, 0.1602], ["H", "4a", 0.327, 0.152, 0.5245], ["H", "4a", 0.3295, 0.3666, 0.0545], ["H", "4a", 0.3517, 0.0162, 0.7904], ["H", "4a", 0.4053, 0.2613, 0.947], ["H", "4a", 0.4391, 0.1204, 0.0847], ["Si", "4a", 0.224, 0.2323, 0.2902], ["Si", "4a", 0.4762, 0.1922, 0.7908], ["O", "4a", 0.0367, 0.064, 0.3692], ["O", "4a", 0.0466, 0.4734, 0.8965], ["O", "4a", 0.1506, 0.0178, 0.1844], ["O", "4a", 0.1666, 0.4838, 0.2315], ["O", "4a", 0.2492, 0.1545, 0.4478], ["O", "4a", 0.271, 0.3616, 0.0599], ["O", "4a", 0.332, 0.2292, 0.3097], ["O", "4a", 0.3673, 0.1907, 0.7793], ["O", "4a", 0.4345, 0.2884, 0.0494], ["O", "4a", 0.4431, 0.1499, 0.63]]}}, "notes_on_the_results": {"notes": ["Through its 7 O, Ca1 shares edges with 4 Ca and 1 Si, and corners with 1 Ca and 4 Si. Through its 7 O, Ca2 shares edges with 5 Ca and 1 Si, and corners with 1 Ca and 3 Si. Through its 7 O, Ca3 shares edges with 5 Ca and 1 Si, and corners with 4 Si. Through its 4 O, Si1 shares edges with 2 Ca, and corners with 5 Ca. Through its 4 O, Si2 shares an edge with 1 Ca, and corners with 6 Ca.", "The formation energy is relative to fcc Ca, H₂ molecules, diamond Si and O₂ molecules.", "The relaxed crystal is itself among the listed phases, one from the Materials Project, and the Materials Project or the COD lists a sample in its space group.", "No moments survive from a start with parallel spins.", "The band gap is indirect, from the zone-boundary point k = (1, 0, 0) to Γ. The least direct gap lies at Γ. Here k is in the reciprocal axes of the conventional cell."]}, "run_times": {"relaxation_and_ground_state": ["The learned potential PET-MAD, first guess at the structure, which DFT may not use (42 atoms): 21 s on 4 vCPUs (AMD EPYC).", "r²SCAN single point, 2 runs (42 atoms): 18 s (24 k-points, spin-polarised) and 26 s (108 k-points) on 16 vCPUs (AMD EPYC).", "r²SCAN relaxation (42 atoms, 24 k-points, 7 steps): 29 s on 16 vCPUs (AMD EPYC).", "r²SCAN single point with band energies, 2 runs (42 atoms, 24 k-points): 14 s (bands at 10 k-points) and 37 s (bands at 65 k-points) on 16 vCPUs (AMD EPYC).", "Together these used 34 vCPU-minutes."]}}